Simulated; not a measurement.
{"formula": "Sb2Se3", "space_group": "Pnma", "property": "a dopant's or impurity's charge states, levels and formation energy", "of": {"defect": "interstitial Ni"}, "series": ["Guests between the atoms in Sb2Se3 (Pnma)", "Ni between the atoms in different crystals"], "results": {"r²SCAN+rVV10": {"method": {"name": "r²SCAN+rVV10 supercell at one k-point, searched from several starting structures in PBEsol, with more supplied afterwards, corrected for its size, and set against HSE06's band edges, with the energies of the states that are stable or nearly so from a larger supercell of 120 atoms at four k-points", "program": "VASP 6.6.1 for the supercells and the alignment of the band edges, and our DFT code for the host's permittivities, gap in HSE06 and competing phases, with our own scripts for the search, the relaxations and the size correction", "known_error": "As it's run here, against 10 measured levels of interstitials (all in Si or Ge), this method was 0.08 eV off on average, or 7% of the gap (18% at worst), where guessing mid-gap is 27% off. Any that it didn't find in the gap (2) count as at its edge. That passed our mark. The tests of the method as it's run here weren't blind: the calculation, and our rules for which values count, were refined after results on those cases had been seen, though nothing was fitted to them. Formation energies were checked only for 8 interstitial 3d metals in Si, and were 0.43 eV (16%) from measured ones on average, and mostly too low.", "formation_energies": "They are VASP's, all raised by 0.04 eV, which is our DFT code's difference from it on single points at a charge of 0, each with its own elements. That is because VASP's PAW files here are lighter."}, "values": {"host_band_gap_in_HSE06_eV": 1.41, "stable_charges": [2, 1, 0, -2], "further_charges_may_be_stable": true, "transition_levels": [{"charges": "+2/+1", "above_valence_band_eV": 0.23, "below_conduction_band_eV": 1.18}, {"charges": "+1/0", "above_valence_band_eV": 0.66, "below_conduction_band_eV": 0.75}, {"charges": "0/-2", "above_valence_band_eV": 1.15, "below_conduction_band_eV": 0.26}], "formation_energy_with_fermi_level_at_valence_band_top_eV": {"+2": 0.06, "+1": 0.29, "0": 0.95, "-1": 2.26, "-2": 3.25}, "formation_energy_with_fermi_level_in_mid_gap_eV": 0.95, "growth_for_these_energies": {"favours_the_defect": "most", "in_equilibrium_with": ["solid NiSbSe from the Materials Project", "solid Ni₃Se₄ from the Materials Project"]}, "unpaired_electrons": {"+2": 0, "+1": 1, "0": 0, "-2": 0}}, "bader_charges": {"method": "Bader's partition of r²SCAN+rVV10's density in our DFT code, on VASP's structures and spins, in units of e. They are usually much smaller than formal charges.", "by_the_cell's_charge": {"+2": {"guest": 0.34, "nearest_neighbours": [{"element": "Sb", "count": 1, "mean_charge": 0.97, "in_the_perfect_crystal": 1.01}, {"element": "Se", "count": 4, "mean_charge": -0.58, "in_the_perfect_crystal": -0.67}]}, "+1": {"guest": 0.31, "nearest_neighbours": [{"element": "Sb", "count": 2, "mean_charge": 0.95, "in_the_perfect_crystal": 1.01}, {"element": "Se", "count": 3, "mean_charge": -0.65, "in_the_perfect_crystal": -0.68}]}, "0": {"guest": 0.14, "nearest_neighbours": [{"element": "Sb", "count": 2, "mean_charge": 0.92, "in_the_perfect_crystal": 1.01}, {"element": "Se", "count": 3, "mean_charge": -0.64, "in_the_perfect_crystal": -0.68}]}, "−2": {"guest": 0.03, "nearest_neighbours": [{"element": "Sb", "count": 3, "mean_charge": 0.75, "in_the_perfect_crystal": 1.0}, {"element": "Se", "count": 3, "mean_charge": -0.66, "in_the_perfect_crystal": -0.69}]}}}, "second_code": {"method": "Our DFT code repeated the stable states in r²SCAN+rVV10 as single points on VASP's structures and spins, with its own PAW files and its own energies of the elements. It then searched each for a lower electronic state, with the spin free and the atoms held. The structures, the band edges, any change in a larger supercell and any hydrogen-like estimate are taken from the first calculation, so those aren't checked.", "levels_above_valence_band": {"(+2/+1)": {"VASP_eV": 0.23, "dft_eV": 0.24, "difference_as_percent_of_the_gap": 0.7}, "(+1/0)": {"VASP_eV": 0.66, "dft_eV": 0.7, "difference_as_percent_of_the_gap": 2.9}, "(0/−2)": {"VASP_eV": 1.15, "dft_eV": 1.15, "difference_as_percent_of_the_gap": -0.1}}, "formation_energy_from_the_elements_in_mid_gap": {"VASP_eV": 0.47, "dft_eV": 0.51, "difference_as_percent": 9.2}, "search_by_charge": {"+2": "It found no state more than 0.05 eV lower.", "+1": "It found no state more than 0.05 eV lower.", "0": "It found no state more than 0.05 eV lower.", "−2": "It found no state more than 0.05 eV lower."}}, "g0w0": {"method": "Our DFT code ran G₀W₀ from r²SCAN, without spin–orbit coupling, on the host's own cell, with a k-mesh of 4×2×2, and on the defect's closed shells, with the supercell's 60 sites and one k-point. A closed shell's quasiparticle gives the level with the atoms held, and our own code corrects that for the cell's size, taking its charge as a point. VASP's energy of the relaxation that follows is added where an electron leaves, and subtracted where one arrives. A level that takes several electrons at once is the mean of its steps. These levels weren't converged in the cell's size or checked against measurements, and a d or f level can depend strongly on the functional from which G₀W₀ starts.", "host's_gap_eV": 1.41, "levels": {"(+2/+1)": {"r²SCAN+rVV10's_level_as_percent_of_HSE06's_gap": 17, "G₀W₀'s_level_above_its_valence_band_eV": 0.36, "as_percent_of_its_gap": 25, "steps": [{"from_charge": 2, "to_charge": 1, "G₀W₀'s_level_with_the_atoms_held_eV": 1.1, "r²SCAN+rVV10's_relaxation_energy_eV": 0.56, "change_in_a_larger_supercell_eV": -0.19}]}, "(+1/0)": {"r²SCAN+rVV10's_level_as_percent_of_HSE06's_gap": 47, "G₀W₀'s_level_above_its_valence_band_eV": 0.72, "as_percent_of_its_gap": 51, "steps": [{"from_charge": 0, "to_charge": 1, "G₀W₀'s_level_with_the_atoms_held_eV": 0.49, "r²SCAN+rVV10's_relaxation_energy_eV": 0.19, "change_in_a_larger_supercell_eV": 0.04}]}}}}, "HSE06": {"method": {"name": "HSE06 supercell at one k-point, with the atoms relaxed from where r²SCAN+rVV10 left them after a search in PBEsol, and also from where the other hybrid did, and from the structures that were supplied afterwards, and corrected for its size, with r²SCAN+rVV10's changes of energy in a larger supercell of 120 atoms at four k-points", "program": "Our DFT code, after the semilocal runs in VASP 6.6.1, with our own scripts for the search, the relaxations and the size correction", "known_error": "As it's run here, against 9 measured levels of interstitials (all in Si or Ge), this method was 0.13 eV off on average, or 12% of the gap (28% at worst), where guessing mid-gap is 26% off. Any that it didn't find in the gap (2) count as at its edge. That missed our pass mark, since it lacked over a fifth of the levels. It gave no value for 1 more. The tests of the method as it's run here weren't blind: the calculation, and our rules for which values count, were refined after results on those cases had been seen, though nothing was fitted to them."}, "values": {"host_band_gap_eV": 1.44, "stable_charges": null, "transition_levels": [{"charges": "+3/+1", "above_valence_band_eV": null, "below_conduction_band_eV": null}, {"charges": "+1/-2", "above_valence_band_eV": 1.21, "below_conduction_band_eV": 0.23}]}}, "DD-RSH-CAM": {"method": {"name": "DD-RSH-CAM supercell at one k-point, with the atoms relaxed from where r²SCAN+rVV10 left them after a search in PBEsol, and corrected for its size, with r²SCAN+rVV10's changes of energy in a larger supercell of 120 atoms at four k-points", "program": "Our DFT code, after the semilocal runs in VASP 6.6.1, with our own scripts for the search, the relaxations and the size correction", "known_error": "As it's run here, against 9 measured levels of interstitials (all in Si or Ge), this method was 0.23 eV off on average, or 20% of the gap (54% at worst), and mostly too high, where guessing mid-gap is 26% off. Any that it didn't find in the gap (2) count as at its edge. That missed our pass mark, since it lacked over a fifth of the levels. It gave no value for 1 more. The tests of the method as it's run here weren't blind: the calculation, and our rules for which values count, were refined after results on those cases had been seen, though nothing was fitted to them."}, "values": {"stable_charges": null, "transition_levels": null}}}, "formation_energy_from_the_elements_in_mid_gap": {"about": "The guest comes from its element at 0 K, and any atom that it replaces returns to its own, so no compound limits their chemical potentials. The Fermi level is in the middle of HSE06's gap, and each method has its own lowest charge there. The elements have r²SCAN's structures and magnetic orders in each method, but for weak moments and moves worth under 0.05 eV, and any change that r²SCAN found in a larger supercell is added in each. Unless it's noted otherwise, the r²SCAN and rev-vdW-DF2 values are VASP's, shifted by our DFT code's difference from it on single points in r²SCAN. The HSE06 value comes from the same code and supercells as its levels, with no dispersion forces. The rev-vdW-DF2 value comes from single points in VASP on r²SCAN's structures and spins, at each charge within 0.5 eV of the lowest in r²SCAN. HSE06's and rev-vdW-DF2's formation energies haven't been checked against measurements.", "r²SCAN+rVV10": {"program": "VASP, shifted towards our DFT code", "charge": 0, "energy_eV": 0.51}, "HSE06": {"no_value": "It isn't settled in this method."}, "rev-vdW-DF2": {"program": "VASP, shifted towards our DFT code", "charge": 0, "energy_eV": 0.37}, "agreement": {"on_the_sign": "they agree", "spread_eV": 0.14, "spread_as_percent_of_the_mean_size": 32}}, "explaining_quantities": {"about": "These are for the first supercell, and the charges that came out stable, except those whose energy is only an estimate. Each functional relaxes from the last one's structure, and stops once it's predicted to gain under 8 meV more (16 in r²SCAN, after its first step), so distances may be a few hundredths of an Å off its own minimum, or still the last one's. One k-point can split bonds that should be equal, by as much as 6% for a soft centre in a narrow gap, and so a splitting of that size doesn't show a real distortion. A guest's move off its site may be false too. Orbitals are Kohn–Sham ones at the supercell's one k-point, which misses the band edges, and count from that functional's own valence-band top with no correction for the cell's charge, so they aren't transition levels. The nearest atoms needn't all be bonded.", "host_band_edges_on_r²SCAN+rVV10's_structure_with_the_mean_potentials_aligned": {"r²SCAN+rVV10": {"valence_band_top_eV": 0.0, "conduction_band_bottom_eV": 1.09}, "HSE06": {"valence_band_top_eV": -0.21, "conduction_band_bottom_eV": 1.21}}, "host_static_permittivity_in_r²SCAN_principal_values": [12.8, 101.4, 108.6], "r²SCAN+rVV10": {"moments_and_shares": "within VASP's atomic spheres", "by_charge": {"+2": {"nearest_atoms_Å": {"Se": [2.34, 2.35, 2.38, 2.42], "Sb": [2.46]}, "largest_move_of_a_host_atom_Å": 1.47, "the_cell's_moment_μB": 0, "highest_filled_orbital": {"eV": 0.01, "percent_on_the_guest": 18}, "lowest_empty_orbital": {"eV": 0.76, "percent_on_the_guest": 42}}, "+1": {"nearest_atoms_Å": {"Se": [2.32, 2.34, 2.36], "Sb": [2.55, 2.73]}, "largest_move_of_a_host_atom_Å": 0.2, "the_cell's_moment_μB": 1, "moment_on_the_guest_μB": 0.65, "highest_filled_orbital": {"eV": 0.1, "percent_on_the_guest": 53}, "lowest_empty_orbital": {"eV": 0.61, "percent_on_the_guest": 53}}, "0": {"nearest_atoms_Å": {"Se": [2.29, 2.32, 2.33], "Sb": [2.5, 2.68]}, "largest_move_of_a_host_atom_Å": 0.2, "the_cell's_moment_μB": 0, "highest_filled_orbital": {"eV": 0.29, "percent_on_the_guest": 46}, "lowest_empty_orbital": {"eV": 1.34, "percent_on_the_guest": 3}}, "-2": {"nearest_atoms_Å": {"Se": [2.29, 2.47, 2.49], "Sb": [2.5, 2.6, 2.6]}, "largest_move_of_a_host_atom_Å": 0.95, "the_cell's_moment_μB": 0, "highest_filled_orbital": {"eV": 0.65, "percent_on_the_guest": 14}, "lowest_empty_orbital": {"eV": 1.39, "percent_on_the_guest": 6}}}}, "HSE06": {"moments_and_shares": "Hirshfeld's and Voronoi's, in our DFT code", "by_charge": {"+3": {"is_settled": false, "nearest_atoms_Å": {"Se": [2.39, 2.4, 2.42, 2.43], "Sb": [2.53]}, "largest_move_of_a_host_atom_Å": 1.64, "the_cell's_moment_μB": 1, "moment_on_the_guest_μB": 1.05, "highest_filled_orbital": {"eV": -0.07, "percent_on_the_guest": 1}, "lowest_empty_orbital": {"eV": 0.53, "percent_on_the_guest": 14}}, "+1": {"is_settled": false, "nearest_atoms_Å": {"Se": [2.39, 2.4, 2.41], "Sb": [2.64, 2.83]}, "largest_move_of_a_host_atom_Å": 0.21, "the_cell's_moment_μB": 1, "moment_on_the_guest_μB": 0.88, "highest_filled_orbital": {"eV": -0.06, "percent_on_the_guest": 10}, "lowest_empty_orbital": {"eV": 1.64, "percent_on_the_guest": 7}}, "-2": {"is_settled": false, "nearest_atoms_Å": {"Se": [2.29, 2.48, 2.5], "Sb": [2.5, 2.57, 2.57]}, "largest_move_of_a_host_atom_Å": 0.97, "the_cell's_moment_μB": 0, "highest_filled_orbital": {"eV": 0.67, "percent_on_the_guest": 8}, "lowest_empty_orbital": {"eV": 1.82, "percent_on_the_guest": 3}}}}}, "structure": {"host": {"relaxed_in": "r²SCAN+rVV10", "relaxed_by": "our DFT code", "cell": {"a": 12.011, "b": 3.989, "c": 11.609}, "sites": [["Sb", "4c", 0.0304, 0.25, 0.171], ["Sb", "4c", 0.3552, 0.25, 0.9615], ["Se", "4c", 0.0531, 0.25, 0.6286], ["Se", "4c", 0.2104, 0.25, 0.3061], ["Se", "4c", 0.3721, 0.25, 0.5542]], "starting_structure": "a measured one from the Crystallography Open Database"}, "defect_in_r²SCAN+rVV10": {"supercell_vectors_Å": [[0.0, 0.0, -11.609], [0.0, -11.966, 0.0], [-12.011, 0.0, 0.0]], "the_16_nearest_atoms_from_the_guest_by_charge_Å": {"+2": [["Se", -0.67, -2.17, 0.55], ["Se", -0.64, 2.19, 0.55], ["Se", 1.79, -0.04, 1.57], ["Se", -1.29, -0.02, -2.04], ["Sb", 1.82, 0.0, -1.66], ["Sb", -3.32, 0.07, 1.58], ["Sb", 0.97, 2.04, 3.12], ["Sb", 1.0, -2.12, 3.15], ["Sb", 0.7, -3.99, -0.77], ["Sb", 0.72, 4.02, -0.74], ["Se", 1.76, 2.1, -3.23], ["Se", 1.76, -2.11, -3.23], ["Sb", -0.76, 1.97, -3.98], ["Sb", -0.73, -2.0, -4.06], ["Se", 4.5, 0.06, -1.08], ["Se", -2.51, -1.93, 3.4]], "+1": [["Se", 0.74, -2.12, -0.61], ["Se", 0.73, 2.14, -0.6], ["Se", -2.02, 0.01, 1.21], ["Sb", 1.84, 0.04, 1.78], ["Sb", -0.4, 0.0, -2.7], ["Se", 3.97, 0.02, 0.08], ["Se", -3.07, 1.99, -1.65], ["Se", -3.08, -2.02, -1.65], ["Sb", 3.16, -1.94, -1.69], ["Sb", 3.15, 2.0, -1.69], ["Se", 2.04, 0.02, -3.61], ["Se", -0.05, -0.01, 4.21], ["Sb", -4.25, -0.01, -0.32], ["Sb", -2.77, -2.04, 3.09], ["Sb", -2.79, 2.05, 3.12], ["Se", -2.05, -3.98, 1.28]], "0": [["Se", -0.74, -2.08, -0.62], ["Se", -0.7, 2.12, -0.65], ["Se", 1.99, 0.01, 1.22], ["Sb", -1.74, 0.07, 1.79], ["Sb", 0.47, 0.04, -2.64], ["Se", -3.9, 0.06, 0.09], ["Se", 3.09, 2.0, -1.65], ["Se", 3.1, -2.02, -1.65], ["Sb", -3.15, -1.91, -1.7], ["Sb", -3.13, 2.01, -1.71], ["Se", -1.96, 0.03, -3.6], ["Sb", 4.24, -0.01, -0.31], ["Se", 0.13, 0.0, 4.26], ["Sb", -1.74, -3.95, 1.65], ["Sb", 2.8, -2.01, 3.08], ["Se", 2.03, -3.98, 1.29]], "-2": [["Se", 0.95, -0.01, -2.09], ["Se", -0.47, 1.88, 1.53], ["Se", -0.43, -1.88, 1.57], ["Sb", -2.39, -0.02, -0.75], ["Sb", 1.88, 1.74, 0.43], ["Sb", 1.9, -1.72, 0.45], ["Se", 2.9, 0.03, 2.38], ["Sb", 0.65, 0.04, 3.87], ["Se", -2.42, 2.05, -2.44], ["Se", -2.43, -2.06, -2.45], ["Sb", -0.1, 1.95, -3.77], ["Se", 0.89, -3.86, -1.54], ["Sb", -1.45, 3.97, -0.46], ["Sb", -0.11, -1.96, -3.78], ["Se", 0.87, 3.88, -1.54], ["Sb", -1.46, -4.0, -0.49]]}}}, "notes": {"on all the methods": ["Charges from +4 to −2 were calculated, in a supercell of 60 atoms whose images lie 11.6 Å apart. There, at one mean-value k-point, away from Γ, VASP relaxed 183 defect structures with PBEsol, and then, with r²SCAN+rVV10, the best at each charge that the defect held. A relaxation stops, often at its first step in the second functional, once it is predicted to gain under 4 meV more in the first or 8 meV in the second (16 after its first step), and that gain is counted. One that runs out of steps may have up to 50 meV left. The size correction (after Kumagai and Oba) uses a static permittivity of 13 to 109 by axis. Of the structures in PBEsol, 120 began from random places, at charges of +4, +3, +2, +1 and 0, and 27 of these came to no usable end. An earlier best structure at each such charge was also relaxed further in PBEsol, towards a tolerance of 0.2 meV. Where PBEsol left other forms near the best there, the lowest few were relaxed in r²SCAN+rVV10 too. Last, five in PBEsol began from the best structure of a nearby charge. That stage, with its finds carried to nearby charges, lowered the first supercell's own state by 0.08 eV at 0. After all that, two more structures were supplied, since other runs of ours suggested a lower state or a further stable charge. At −1 and −2 there were two that we had reached by relaxations, at this charge or others, from a structure that our searches by DFT had found for another guest in this crystal. Each was relaxed in r²SCAN+rVV10 in the first supercell and, if it was sound there, in the larger one, which decides. At −1 and −2 it gave the only state that the defect holds by itself in r²SCAN+rVV10. This study's search in PBEsol hadn't reached −1 and −2. Each form that we had reached so was also tried in PBEsol at any nearby charge where it seemed promising, and only the best were supplied.", "But for what was supplied, only its likeliest places and some random ones were calculated, so a lower one may have been missed.", "A guest that takes a host atom's site, and leaves that atom between the others, can count as this defect too, but the search often misses such forms. The values aren't compared with those of the two as separate defects, which may cost less.", "Every value leaves out spin–orbit coupling, which in r²SCAN+rVV10 narrows the host's gap by 0.09 eV (8%).", "The host was relaxed with its symmetry kept. On a coarser k-mesh that both codes took, VASP's gap with the supercell's PAW files differs from our DFT code's in HSE06 by −0.030 eV (−2.1%), and in DD-RSH-CAM by −0.054 eV (−4.0%). The conduction-band bottom is set by our DFT code's gap, so depths below it from VASP's cells would change by as much against VASP's own.", "DD-RSH-CAM's share of exact exchange comes from the electronic permittivity in r²SCAN, and wasn't made self-consistent. Fitted to the screening in the random-phase approximation on r²SCAN's bands, its inverse range is 1.19 Å⁻¹.", "The search can still miss a lower structure. In 91 settled defects of a random sample, twelve further random starting structures at each charge that they held lowered the least energy at some Fermi level by over 0.1 eV in 11, in r²SCAN's first supercell. The median of those falls was 0.4 eV (17% of the gap), and the largest 1.9 eV. Counting unstable charges too, 27 of 424 states fell by over 0.1 eV. This record's search had one more round than was tested there, and how often that still misses a structure wasn't measured.", "At a charge of 0, the search's last stage replaced its earlier state, for a gain of under 0.5 eV. That earlier state could still be the lower in a larger supercell or a hybrid.", "To scale any error here, 0.1 eV is 7.1% of this crystal's gap in HSE06. The tests and other runs of ours that the methods' notes cite mostly used earlier builds of the programs."], "on r²SCAN+rVV10": ["Aligned by the mean electrostatic potential, HSE06's valence-band top lies 0.21 eV below r²SCAN+rVV10's, and its conduction-band bottom 0.12 eV above r²SCAN+rVV10's, whose gap is 1.09 eV with the supercell's settings. Unless it is said below, a deep level stays put while those edges move, so its depth changes by that edge's shift.", "With r²SCAN+rVV10, VASP also relaxed the states that are stable or nearly so in a larger supercell, of 120 atoms whose images lie 16.7 Å apart, and corrected them likewise. That changed their energies by +0.18 eV at +2, −0.01 eV at +1, +0.03 eV at 0, +0.02 eV at −1 and +0.02 eV at −2. In that cell they and the perfect crystal were last relaxed with four k-points in place of one, which by itself changed their energies by up to 0.01 eV. The results include those changes, while the structures and the relaxation that follows a capture are the first cell's. Any other charge takes the change of the nearest one that was repeated. Counting from the valence-band top, the first cell alone gave (+2/+1) at 0.42 eV; (+1/0) at 0.62 eV; (0/−2) at 1.15 eV. A still larger cell might move (+2/+1) by up to as much again, either way.", "The level (0/−2) takes more than one electron at once (negative U), and there the charge −1 lies 0.16 eV higher.", "At a charge of +2, it has 4 Se at 2.34 to 2.42 Å and 1 Sb at 2.46 Å, and one Sb atom has moved 1.5 Å away from it. At a charge of +1, with one unpaired electron and 70% of the atoms' spin on one Ni, it has 3 Se at 2.32 to 2.36 Å and 2 Sb at 2.55 to 2.73 Å. At a charge of 0, it has 3 Se at 2.29 to 2.33 Å and 2 Sb at 2.50 to 2.68 Å. At a charge of −2, it has 3 Se at 2.29 to 2.49 Å and 3 Sb at 2.50 to 2.60 Å, and one Sb atom has moved 0.9 Å away from it.", "From its element at 0 K, whatever else that would form, it costs 0.44 eV less.", "At a charge of +1 the defect can capture an electron from the conduction-band bottom, which frees 0.75 eV. The atoms then move, by 2.3 amu^½ Å in mass-weighted distance, and give 0.18 eV to phonons, so the emission peaks at 0.57 eV. Of that relaxation, 0.09 eV is the correction for the cell's size, mostly for the ions' polarisation beyond it. The motion and its forces are only those within the cell. By the forces that set off that motion, the phonons' mean energy is 20 meV, and so the Huang–Rhys factor is 9.4. That makes the band 0.14 eV wide at half its height in the cold, and 0.24 eV at 300 K. The two states' parabolas cross 0.43 eV up, which is the classical barrier to capture without light. Any error in HSE06's gap passes into these energies. The two charges' structures weren't found in matching places and orientations, and copies that are alike in the crystal can differ in energy in this supercell at its one k-point. So the final state was relaxed again from its copy nearest the initial structure, and ended 0.08 eV higher. The forces lead towards that copy, so the relaxation and distance above are to it. Stiff modes rule the phonons' mean energy, so the Huang–Rhys factor is a lower bound. This isn't the light of a transition within Ni's own d or f shells, which wasn't calculated. In our tests of an earlier version of this method in GaN, emission peaks were 0.15 to 0.9 eV too low, or 4 to 26% of its gap.", "At a charge of +4 and +2 at least one starting structure didn't settle, or moved atoms too far out for this cell, and is left out. Where Ni has a partly filled d or f shell, its levels are less sure, since r²SCAN misplaces such a shell. At a charge of +3 the search's last stage found a form 0.3 eV lower in PBEsol. It isn't counted, since it moved atoms too far out for this cell, may have distorted the crystal as a whole, or didn't settle in r²SCAN+rVV10, so such a state isn't ruled out, and the energy and levels at that charge may be off by as much. That near the valence-band top, and at so high a charge, (+2/+1) may not lie in the gap at all, given the error of the correction for the cell's size. That near the conduction-band bottom, and at so high a charge, (0/−2) may not lie in the gap at all, given the error of the correction for the cell's size. The study stops at a charge of −2, though the defect may have room for more electrons. So a level may be missing, and the formation energy too high where the Fermi level is high.", "These further numbers aren't settled. States at a charge of +4 and +3 aren't counted, since a carrier is too loosely held for this method to be trusted on its energy. If they are counted, then by r²SCAN+rVV10's own states, at +4, +3, +2, +1, 0, −1 and −2, (+4/+3) lies 0.04 eV above the valence-band top, and (+3/+2) lies 0.11 eV above the valence-band top. A carrier in a wide orbital is counted from its band edge there, and moves with it from r²SCAN to HSE06. The energy of so spread a hole depends on the cell. At its one k-point, the perfect crystal's highest filled level lies 0.11 eV below the valence-band top.", "The chemical potentials rest on energies at 0 K in r²SCAN+rVV10, by our DFT code, of the elements, the host and any competing phases, each relaxed within its symmetry and searched for lower magnetic states in small cells. Those phases were picked from lists of known and predicted crystals by earlier calculations and learned potentials' estimates, so one may have been missed. Unmeasured cells that seem to be only the host with a little of the guest weren't counted.", "Only the nearest neighbours are listed, so longer bonds may be left out."], "on HSE06": ["Our DFT code then relaxed the perfect cell and ten of the defect's structures in HSE06, on the same lattice but without dispersion forces. The perfect cell's atoms moved by up to 0.03 Å, which gained 0.14 eV, and the defect's structures were given the same moves beforehand. The valence-band top and the gap of 1.44 eV are HSE06's by our DFT code for the crystal's own cell, whose atoms were relaxed likewise, but on a k-mesh and with its symmetry kept. That widened the gap by 0.03 eV.", "This hybrid lacks a form that a semilocal search found. At a charge of +3 a lower form was found that couldn't be counted, so its energy and levels aren't settled.", "At each structure's end our DFT code searched for a lower electronic state, with the net spin free. The atoms were held in that search, so it can miss a state that is lower only once they have moved. For the states that count it found none more than 0.03 eV lower.", "At a charge of +2 the defect was also relaxed from the structure and spin that it has in DD-RSH-CAM, which gave no clearly lower state that it holds tightly. Last, this hybrid relaxed the defect straight from each supplied structure. At −1 and −2 that gave the state that counts, whose gain on relaxing is from there.", "With r²SCAN+rVV10, VASP also relaxed the states that are stable or nearly so in a larger supercell, of 120 atoms whose images lie 16.7 Å apart, and corrected them likewise. That changed their energies by +0.18 eV at +2, −0.01 eV at +1, +0.03 eV at 0, +0.02 eV at −1 and +0.02 eV at −2. In that cell they and the perfect crystal were last relaxed with four k-points in place of one, which by itself changed their energies by up to 0.01 eV. HSE06 wasn't run in that cell, and its energies at those charges are given the same changes. A still larger cell might move a level by up to as much again, either way. Any other charge takes the change of the nearest one that was repeated.", "As the Fermi level rises through the gap, the defect's charge seems to go from +3 to +1, then −2. (+3/+1) isn't settled, and came out 0.10 eV above the valence-band top and 1.34 eV below the conduction-band bottom. It takes more than one electron at once, but there the charge +2 lies 0.03 eV higher, so near that a negative U isn't shown. (+1/−2) lies 1.21 eV above the valence-band top and 0.23 eV below the conduction-band bottom. It takes more than one electron at once (negative U), and there the charge 0 lies 0.06 eV higher and −1 lies 0.25 eV higher.", "Counting from the valence-band top, the study from r²SCAN+rVV10's energies, in HSE06's gap of 1.41 eV on r²SCAN's structure, has (+2/+1) at 0.23 eV; (+1/0) at 0.66 eV; (0/−2) at 1.15 eV.", "At a charge of +3, with one unpaired electron and 74% of the atoms' spin on one Ni, it has 4 Se at 2.39 to 2.43 Å and 1 Sb at 2.53 Å, and one Sb atom has moved 1.6 Å away from it. At a charge of +1, with one unpaired electron and 86% of the atoms' spin on one Ni, it has 3 Se at 2.40 Å and 2 Sb at 2.64 to 2.83 Å. At a charge of −2, it has 3 Se at 2.29 to 2.50 Å and 3 Sb at 2.50 to 2.57 Å, and one Sb atom has moved 1.0 Å away from it.", "The defect's own relaxation in HSE06 gained 0.19 eV at +3, 0.06 eV at +2, 0.09 eV at +1, 0.02 eV at 0, 0.01 eV at −1 and 0.04 eV at −2.", "The following capture's numbers are only for information, and aren't settled, since one of its two states isn't counted as stable. At a charge of −2 the defect can capture a hole from the valence-band top, which frees 0.96 eV. The atoms then move, by 5.0 amu^½ Å in mass-weighted distance, and give 0.27 eV to phonons, so the emission peaks at 0.69 eV. Of that relaxation, 0.09 eV is the correction for the cell's size, mostly for the ions' polarisation beyond it. The motion and its forces are only those within the cell. By the forces that set off that motion, the phonons' mean energy is 13 meV, and so the Huang–Rhys factor is 21. That makes the band 0.14 eV wide at half its height in the cold, and 0.28 eV at 300 K. The two states' parabolas cross 0.44 eV up, which is the classical barrier to capture without light. Any error in HSE06's gap passes into these energies. This capture is at the level (−1/−2), 0.96 eV above the valence-band top and 0.48 eV below the conduction-band bottom. That isn't among the levels above, since the state at a charge of −1 misses being stable by 0.25 eV where it comes nearest. In that state, with one unpaired electron and 46% of the atoms' spin on one Ni and one Sb, it has 3 Se at 2.28 to 2.46 Å and 3 Sb at 2.46 to 2.66 Å, and one Sb atom has moved 0.9 Å away from it.", "At a charge of +4 and +2 at least one starting structure didn't settle, or moved atoms too far out for this cell, and is left out. Where Ni has a partly filled d or f shell, its levels are less sure, since its starting structures and spins come mostly from semilocal functionals, and a hybrid too can misplace such a shell. At a charge of +3 the search's last stage found a form 0.3 eV lower in PBEsol. It isn't counted, since it moved atoms too far out for this cell, may have distorted the crystal as a whole, or didn't settle in r²SCAN+rVV10, so such a state isn't ruled out, and the energy and levels at that charge may be off by as much. That near the valence-band top, and at so high a charge, (+3/+1) may not lie in the gap at all, given the error of the correction for the cell's size. That near the conduction-band bottom, and at so high a charge, (+1/−2) may not lie in the gap at all, given the error of the correction for the cell's size. The study stops at a charge of −2, though the defect may have room for more electrons. So a level may be missing where the Fermi level is high.", "These further numbers aren't settled. A state at a charge of +4 isn't counted, since a carrier is held only weakly or loosely, and a distortion that wasn't calculated might trap it. If it is counted, then by HSE06's own states, at +4, +3, +2, +1, 0, −1 and −2, (+4/+1) lies 0.10 eV above the valence-band top. The energy of so spread a hole depends on the cell. At its one k-point, the perfect crystal's highest filled level lies 0.12 eV below the valence-band top, and the hole gains up to 0.08 eV by exchange with itself.", "Only the nearest neighbours are listed, so longer bonds may be left out."], "on DD-RSH-CAM": ["Our DFT code then relaxed the perfect cell and seven of the defect's structures in DD-RSH-CAM, on the same lattice but without dispersion forces. The perfect cell's atoms moved by up to 0.03 Å, which gained 0.07 eV, and the defect's structures were given the same moves beforehand. The valence-band top and the gap of 1.37 eV are DD-RSH-CAM's by our DFT code for the crystal's own cell, whose atoms were relaxed likewise, but on a k-mesh and with its symmetry kept. That widened the gap by 0.02 eV. DD-RSH-CAM's share of exact exchange falls from 100% at short range to 7% at long range, which is the inverse of the crystal's electronic permittivity, and is half way between at 0.4 Å.", "At each structure's end our DFT code searched for a lower electronic state, with the net spin free. The atoms were held in that search, so it can miss a state that is lower only once they have moved. At a charge of +2 the state that counts is that search's, with two unpaired electrons, and lies 1.70 eV below the state with no net spin from which the search began, which is part of its gain on relaxing.", "This hybrid was run on no supplied structure.", "With r²SCAN+rVV10, VASP also relaxed the states that are stable or nearly so in a larger supercell, of 120 atoms whose images lie 16.7 Å apart, and corrected them likewise. That changed their energies by +0.18 eV at +2, −0.01 eV at +1, +0.03 eV at 0, +0.02 eV at −1 and +0.02 eV at −2. In that cell they and the perfect crystal were last relaxed with four k-points in place of one, which by itself changed their energies by up to 0.01 eV. DD-RSH-CAM wasn't run in that cell, and its energies at those charges are given the same changes. A still larger cell might move a level by up to as much again, either way. Any other charge takes the change of the nearest one that was repeated.", "Its levels in DD-RSH-CAM aren't settled, since not every run finished soundly.", "Counting from the valence-band top, the study from r²SCAN+rVV10's energies, in HSE06's gap of 1.4 eV, has (+2/+1) at 0.23 eV; (+1/0) at 0.66 eV; (0/−2) at 1.15 eV. That puts (+2/+1) 1.18 eV, (+1/0) 0.75 eV and (0/−2) 0.27 eV below HSE06's conduction-band bottom.", "These further numbers aren't settled. A state at a charge of +4 isn't counted, since some of the charge is in a band. A state at a charge of 0 isn't counted, since our DFT code's search led to an electronic state 0.70 eV lower, for which there is no sound result. If they are counted, then by DD-RSH-CAM's own states, at +4, +3, +2 and 0, (+4/+2) lies 0.16 eV above the valence-band top, and the uncounted state at a charge of 0 misses being stable by 0.74 eV. The energy of so spread a hole depends on the cell. At its one k-point, the perfect crystal's highest filled level lies 0.12 eV below the valence-band top, and the hole gains up to 0.11 eV by exchange with itself."]}, "run_times": ["HSE06 single point, with a search for lower states, in our DFT code (60 atoms): 491 s on 8 vCPUs (Intel Xeon).", "HSE06 relaxation, with a search for lower states, in our DFT code, 9 runs (60 to 61 atoms): 493 to 3,591 s each on 8 vCPUs (AMD EPYC, Intel Xeon).", "HSE06 band edges of the host in our DFT code, 2 runs (20 atoms): 41 to 64 s each on 16 vCPUs (AMD EPYC, Intel Xeon).", "HSE06 relaxation of the host's own cell in our DFT code (20 atoms): 90 s on 8 vCPUs (AMD EPYC).", "DD-RSH-CAM single point, with a search for lower states, in our DFT code (60 atoms): 923 s on 8 vCPUs (Intel Xeon).", "DD-RSH-CAM relaxation, with a search for lower states, in our DFT code, 8 runs (60 to 61 atoms): 442 to 30,074 s each on 8 vCPUs (AMD EPYC, Intel Xeon).", "DD-RSH-CAM band edges of the host in our DFT code, 2 runs (20 atoms): 62 to 90 s each on 16 vCPUs (AMD EPYC, Intel Xeon).", "DD-RSH-CAM relaxation of the host's own cell in our DFT code (20 atoms): 147 s on 8 vCPUs (AMD EPYC).", "DD-RSH-CAM relaxation, with a search for lower states, in our DFT code, which ended unfinished: 21,708 s on 8 vCPUs (Intel Xeon).", "HSE06 relaxation, with a search for lower states, in our DFT code, 2 runs (61 atoms): 24 to 34 s each on one H100.", "HSE06 single point, with a search for lower states, in our DFT code (61 atoms): 25 s on one H100.", "HSE06 single point of a reference in our DFT code (1 atoms): 94 s on 8 vCPUs (AMD EPYC).", "r²SCAN+rVV10 single point, with a search for lower states, in our DFT code, 5 runs (60 to 61 atoms): 110 to 254 s each on 8 vCPUs (AMD EPYC, AMD EPYC 9755, Intel Xeon).", "r²SCAN+rVV10 single point of a reference in our DFT code (1 atoms): 5 s on 8 vCPUs (AMD EPYC).", "G₀W₀ of the host in our DFT code (20 atoms): 83 s on 16 vCPUs (Intel Xeon).", "G₀W₀ of a doped supercell in our DFT code, 2 runs (61 atoms): 161 to 163 s each on 16 vCPUs (Intel Xeon)."]}